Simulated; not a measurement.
{"material": "amorphous SiO₂/largely crystalline HfO₂ with an oxide layer of Sn, at 10.9×10¹⁴ cations/cm²", "family": "thinner and thicker dipole layers between amorphous silica and largely crystalline hafnia", "design": {"dopant": "Sn", "codopant": null, "share": 50, "cations": 12}, "added_cations_1e14_per_cm2": {"Sn": 10.88}, "method": "Learned potentials made this structure. NEP89 quenched the two films, and PET-MAD relaxed them, and then, with every mass set to 25 u, melted the middle of the stack at 5000 K, held it at 3200 K for 4.5 ps, cooled it to 1400 K in 9 ps and then to 100 K, and relaxed it. r²SCAN at 500 eV (PAW, Γ point, dipole correction) then relaxed it for up to 12 steps, towards 0.12 eV/Å. Atoms tagged 0 stayed where the potentials put them, and those tagged 2 moved as one body. The undoped stacks' and crystalline oxides' values were calculated beforehand in the DFT code, with the same PAW files. A threshold shift is the vacuum step of a blank, which is the same stack with a layer of HfO₂, less this stack's. The blank's layer has as many cations as this one. What HSE06 adds to the blank is taken from a blank with eight. No cell was tested for whether bonds still join the silica to the hafnia.", "check_against_measurements": "At this dose the method failed its check. With La, Al and Y, mean shifts from the blank were 0.37 V off, where predicting no shift gives 0.29, though the three came out in the measured order. From the stack with no layer, which wasn't the check's zero, they were 0.20 V off. The measured values were interpolated or scaled from other doses, and the other elements and quantities are unchecked at this one. No measured shift was compared for Sn.", "limits": "There is no silicon channel, gate metal or fixed charge, and the layer was put at the interface by hand. The potentials have no explicit long-range electrostatics. PET-MAD's energies favour large dipoles more than r²SCAN's do, so it probably exaggerates differences between layers. The slab's free faces can set its gap. The melt's height is fixed by an assumed volume for each oxide, which the added thickness mostly repeats.", "note": "This is one small glass. Its step scatters from glass to glass by 0.6 to 1.2 V, depending on the layer, so only the mean of many is a prediction. A state's shares are as the DFT code divides it among the atoms, and another division would give other shares.", "zero_of_the_shifts": "The blank only adds HfO₂ to HfO₂, which should shift nothing, yet its vacuum step lies 0.41 ± 0.05 V from that of the stack with no layer, for an unknown cause. So the zero of these shifts is unsure by about that much, and those from the blank were mostly more negative than the measured ones.", "threshold_shift_of_all_cells_V": {"mean": 0.073, "standard_error": 0.07, "cells": 122, "mean_from_the_stack_with_no_layer": 0.473}, "r2SCAN": {"vacuum_step_hafnia_less_silica_eV": -2.471, "slab_gap_eV": 0.214, "highest_filled_state_shares": {"O": 0.93, "Si": 0.06, "Hf": 0.0, "Sn": 0.01}, "lowest_empty_state_shares": {"O": 0.61, "Si": 0.01, "Hf": 0.06, "Sn": 0.32}, "threshold_shift_V": 1.062, "largest_force_left_eV_per_angstrom": 0.42, "dopants": {"Sn": {"effective_coordination_number": 5.04, "oxygen_bond_angstrom": 2.057, "share_of_its_oxygens_on_Si": 0.28, "share_of_its_oxygens_on_Hf": 0.72}}, "Si_O_Si_bridges": 43, "oxygens_on_one_Si": 10, "O_O_bonds": 1}, "structure_from_the_learned_potentials": {"cell_angstrom": [10.5, 10.5, 31.0], "elements": "O O Si O O O O O O O Si O O O Si Si O O Si Si O O Si Si O O Si O Si Si O Si Si Si Si Si O Si Si O Si O Si O O O O O Si O O O O O O Si O O O O O O O Si O O Si O O O O O Hf O O Hf O O O O O Hf Hf Hf O Hf O O O O Hf O O O Hf O O Hf Hf O O O O O O O Hf O O O Hf Hf Hf O O O O O O O O Hf O O O Hf Hf Hf O Hf O Hf O O Hf O O O O Hf Hf Hf O O O O O O O O O Sn O Sn O O Sn O O Sn Sn O O O O O Sn Sn O O O Sn Sn O O O Sn Sn O Sn", "tags": "010111010010110100001001011111000111000000000101000011110111110111111000211212212211112222212211112211211212211121122121221121121222211211221221111111111111111111111111111111111111", "positions_angstrom": [[8.918, 8.432, 8.477], [8.847, 10.497, 13.574], [9.775, 1.052, 7.243], [7.016, 9.313, 9.968], [8.039, 6.76, 10.139], [5.355, 0.388, 11.13], [4.837, 8.443, 8.075], [9.264, 7.869, 13.771], [6.283, 1.078, 8.691], [0.777, 1.049, 6.656], [4.966, 7.538, 13.358], [5.702, 6.305, 5.647], [0.617, 0.601, 11.306], [4.921, 6.684, 10.069], [7.134, 6.383, 6.519], [1.448, 0.321, 12.666], [3.78, 4.45, 5.392], [2.109, 9.531, 5.531], [1.842, 8.138, 6.372], [5.511, 2.351, 8.045], [5.972, 8.32, 14.328], [2.535, 3.349, 7.345], [4.111, 5.93, 6.042], [8.058, 5.132, 10.232], [6.579, 3.515, 7.822], [9.206, 8.82, 11.293], [0.367, 1.598, 10.066], [3.95, 5.056, 11.783], [9.497, 9.196, 12.848], [8.312, 8.347, 9.981], [4.159, 5.885, 7.666], [8.142, 3.76, 7.544], [2.794, 3.078, 8.914], [9.008, 3.604, 14.787], [2.582, 4.29, 11.443], [10.256, 4.092, 11.943], [8.94, 2.442, 6.944], [2.239, 0.499, 6.229], [9.228, 8.556, 6.886], [8.087, 7.658, 6.117], [5.133, 6.892, 8.51], [8.111, 5.044, 6.519], [3.501, 2.99, 6.081], [4.367, 2.756, 9.114], [4.866, 2.257, 6.571], [10.436, 2.961, 10.822], [2.849, 6.98, 5.724], [7.057, 1.101, 16.082], [3.508, 9.333, 8.404], [3.264, 0.193, 7.51], [6.653, 6.576, 8.061], [2.259, 8.384, 7.941], [5.876, 6.439, 12.572], [1.18, 4.965, 12.016], [2.645, 2.884, 12.199], [4.121, 9.91, 11.396], [0.204, 7.961, 6.429], [2.419, 4.334, 9.839], [7.905, 1.25, 10.808], [8.068, 9.09, 16.189], [4.449, 8.533, 12.18], [1.451, 1.258, 13.99], [8.663, 4.085, 9.055], [6.712, 0.438, 10.182], [3.402, 9.59, 9.976], [9.049, 5.008, 11.484], [5.362, 5.665, 11.259], [1.818, 1.875, 9.376], [9.926, 3.704, 13.459], [9.102, 10.183, 6.634], [2.8, 1.732, 5.298], [9.939, 0.973, 8.863], [10.398, 8.006, 25.275], [0.36, 3.949, 20.743], [8.652, 10.477, 22.054], [6.897, 2.758, 25.277], [1.779, 5.265, 22.206], [1.65, 4.051, 25.649], [3.398, 1.282, 23.888], [4.171, 5.143, 16.643], [10.396, 9.257, 23.691], [3.398, 2.756, 25.275], [3.42, 0.284, 21.289], [7.236, 0.26, 18.067], [6.8, 6.631, 17.298], [3.486, 2.038, 18.541], [8.648, 1.612, 25.702], [3.398, 6.533, 23.89], [6.899, 6.532, 23.889], [8.646, 9.301, 25.649], [8.648, 5.42, 24.177], [9.159, 0.683, 17.626], [10.398, 6.535, 23.886], [1.646, 1.61, 25.7], [10.412, 5.764, 21.457], [6.925, 1.907, 18.946], [3.624, 6.896, 14.089], [10.356, 9.488, 21.26], [3.398, 8.007, 25.276], [5.147, 1.61, 25.701], [1.565, 10.349, 22.023], [9.003, 7.935, 21.501], [10.397, 1.284, 23.889], [5.286, 0.116, 22.078], [10.419, 0.855, 19.986], [5.148, 6.86, 25.701], [2.756, 6.404, 16.19], [6.897, 9.256, 23.693], [10.397, 4.007, 23.695], [4.657, 0.82, 19.687], [6.807, 4.452, 21.472], [7.268, 8.834, 21.651], [6.899, 8.005, 25.276], [9.59, 5.955, 19.52], [3.007, 5.578, 20.173], [5.143, 4.051, 25.65], [8.644, 4.052, 25.651], [9.445, 3.567, 18.219], [6.898, 1.283, 23.89], [0.026, 9.058, 19.149], [8.65, 6.86, 25.702], [5.148, 0.17, 24.176], [7.155, 9.966, 19.967], [5.386, 2.921, 21.511], [3.397, 4.006, 23.691], [3.35, 4.022, 21.329], [6.434, 1.371, 20.807], [1.646, 0.171, 24.174], [4.945, 5.344, 21.975], [5.147, 5.421, 24.177], [5.147, 9.3, 25.65], [8.646, 0.172, 24.176], [6.897, 4.005, 23.693], [1.007, 7.435, 20.814], [3.904, 7.116, 20.991], [1.646, 9.301, 25.647], [1.401, 2.173, 17.811], [8.526, 5.327, 22.096], [3.398, 9.255, 23.692], [10.398, 2.756, 25.277], [8.356, 5.356, 17.887], [1.647, 5.421, 24.177], [1.646, 6.86, 25.702], [4.285, 3.756, 19.225], [3.004, 0.068, 12.355], [1.127, 7.094, 15.004], [2.6, 0.012, 18.164], [1.336, 5.434, 17.548], [4.723, 2.803, 14.274], [4.516, 2.077, 16.934], [4.676, 7.097, 19.072], [0.588, 7.091, 18.78], [5.704, 7.718, 21.536], [6.2, 8.188, 16.249], [6.527, 4.712, 10.651], [6.935, 5.15, 19.565], [5.996, 2.833, 15.808], [6.714, 4.113, 17.187], [7.459, 3.424, 14.519], [0.534, 3.719, 16.842], [2.804, 2.7, 14.181], [4.165, 7.912, 16.458], [2.751, 2.143, 20.739], [3.377, 8.994, 20.301], [1.886, 4.033, 15.326], [0.662, 9.42, 13.081], [0.568, 0.175, 18.045], [1.744, 7.274, 12.992], [8.0, 2.754, 21.123], [2.104, 7.78, 17.706], [5.63, 9.57, 17.627], [5.295, 5.257, 18.258], [9.907, 7.995, 15.641], [9.381, 4.767, 15.914], [9.59, 7.016, 17.295], [9.761, 2.339, 15.569], [8.925, 0.478, 15.513], [9.661, 2.661, 20.004], [0.159, 9.852, 16.055], [3.793, 8.847, 18.257]]}, "structure_after_r2SCAN": {"cell_angstrom": [10.5, 10.5, 31.0], "elements": "O O Si O O O O O O O Si O O O Si Si O O Si Si O O Si Si O O Si O Si Si O Si Si Si Si Si O Si Si O Si O Si O O O O O Si O O O O O O Si O O O O O O O Si O O Si O O O O O Hf O O Hf O O O O O Hf Hf Hf O Hf O O O O Hf O O O Hf O O Hf Hf O O O O O O O Hf O O O Hf Hf Hf O O O O O O O O Hf O O O Hf Hf Hf O Hf O Hf O O Hf O O O O Hf Hf Hf O O O O O O O O O Sn O Sn O O Sn O O Sn Sn O O O O O Sn Sn O O O Sn Sn O O O Sn Sn O Sn", "tags": "010111010010110100001001011111000111000000000101000011110111110111111000211212212211112222212211112211211212211121122121221121121222211211221221111111111111111111111111111111111111", "positions_angstrom": [[8.918, 8.432, 8.477], [8.912, 10.323, 13.515], [9.775, 1.052, 7.243], [6.998, 9.28, 9.972], [8.015, 6.723, 10.137], [5.389, 0.366, 11.13], [4.837, 8.443, 8.075], [9.346, 7.691, 13.664], [6.283, 1.078, 8.691], [0.777, 1.049, 6.656], [5.049, 7.475, 13.313], [5.702, 6.305, 5.647], [0.637, 0.544, 11.268], [4.929, 6.634, 10.072], [7.134, 6.383, 6.519], [1.473, 0.204, 12.591], [3.78, 4.45, 5.392], [2.109, 9.531, 5.531], [1.842, 8.138, 6.372], [5.511, 2.351, 8.045], [6.042, 8.24, 14.318], [2.535, 3.349, 7.345], [4.111, 5.93, 6.042], [8.083, 5.104, 10.234], [6.579, 3.515, 7.822], [9.25, 8.731, 11.221], [0.377, 1.569, 10.042], [4.006, 4.98, 11.794], [9.563, 9.044, 12.754], [8.28, 8.312, 9.947], [4.159, 5.885, 7.666], [8.142, 3.76, 7.544], [2.794, 3.078, 8.914], [9.098, 3.371, 14.692], [2.63, 4.247, 11.415], [10.303, 4.058, 11.904], [8.94, 2.442, 6.944], [2.239, 0.499, 6.229], [9.228, 8.556, 6.886], [8.087, 7.658, 6.117], [5.133, 6.892, 8.51], [8.111, 5.044, 6.519], [3.501, 2.99, 6.081], [4.367, 2.756, 9.114], [4.866, 2.257, 6.571], [10.483, 2.945, 10.792], [2.849, 6.98, 5.724], [7.212, 0.792, 15.984], [3.508, 9.333, 8.404], [3.264, 0.193, 7.51], [6.653, 6.576, 8.061], [2.259, 8.384, 7.941], [5.951, 6.386, 12.529], [1.243, 4.92, 12.038], [2.688, 2.802, 12.1], [4.178, 9.879, 11.374], [0.204, 7.961, 6.429], [2.43, 4.352, 9.827], [7.967, 1.184, 10.832], [8.226, 8.824, 16.174], [4.486, 8.504, 12.203], [1.468, 1.127, 13.937], [8.663, 4.085, 9.055], [6.773, 0.445, 10.182], [3.414, 9.545, 9.988], [9.108, 5.006, 11.48], [5.404, 5.603, 11.226], [1.838, 1.866, 9.382], [10.02, 3.604, 13.408], [9.102, 10.183, 6.634], [2.8, 1.732, 5.298], [9.939, 0.973, 8.863], [10.78, 7.577, 25.115], [0.581, 3.699, 20.58], [8.998, 10.088, 21.884], [7.28, 2.329, 25.117], [2.15, 5.006, 21.879], [2.033, 3.623, 25.489], [3.78, 0.854, 23.728], [4.294, 4.748, 16.559], [10.778, 8.829, 23.531], [3.78, 2.328, 25.115], [3.786, -0.138, 21.199], [7.446, -0.121, 17.89], [6.93, 6.3, 17.258], [3.657, 1.659, 18.45], [9.03, 1.184, 25.542], [3.78, 6.105, 23.73], [7.281, 6.104, 23.729], [9.028, 8.872, 25.489], [9.03, 4.992, 24.017], [9.376, 0.422, 17.536], [10.781, 6.107, 23.726], [2.029, 1.182, 25.54], [10.582, 5.525, 21.194], [7.125, 1.518, 18.809], [3.74, 6.754, 14.048], [10.725, 9.136, 21.085], [3.78, 7.578, 25.116], [5.529, 1.182, 25.541], [1.921, 9.917, 21.88], [9.362, 7.534, 21.371], [10.779, 0.855, 23.729], [5.669, -0.321, 21.93], [10.784, 0.536, 19.869], [5.53, 6.432, 25.541], [2.926, 6.053, 16.017], [7.279, 8.828, 23.533], [10.779, 3.579, 23.535], [4.895, 0.489, 19.608], [7.169, 4.047, 21.312], [7.661, 8.47, 21.501], [7.281, 7.577, 25.116], [9.73, 5.681, 19.351], [2.97, 5.143, 20.67], [5.526, 3.623, 25.49], [9.026, 3.624, 25.491], [9.659, 3.258, 18.11], [7.28, 0.855, 23.73], [0.217, 8.746, 18.983], [9.032, 6.432, 25.542], [5.53, -0.258, 24.016], [7.47, 9.59, 19.816], [5.712, 2.498, 21.427], [3.78, 3.578, 23.531], [3.879, 3.379, 21.297], [6.786, 0.946, 20.642], [2.029, -0.258, 24.014], [5.325, 4.953, 21.84], [5.53, 4.992, 24.017], [5.529, 8.872, 25.49], [9.028, -0.257, 24.016], [7.279, 3.577, 23.533], [1.274, 7.121, 20.578], [4.31, 6.783, 21.067], [2.028, 8.873, 25.487], [1.61, 1.847, 17.647], [8.822, 4.963, 21.943], [3.78, 8.827, 23.532], [10.78, 2.328, 25.117], [8.518, 5.029, 17.709], [2.029, 4.993, 24.017], [2.029, 6.432, 25.542], [4.362, 3.464, 19.234], [3.048, 0.024, 12.347], [1.258, 6.827, 14.883], [2.811, -0.351, 18.17], [1.497, 5.129, 17.448], [4.811, 2.43, 14.195], [4.726, 1.762, 16.914], [4.657, 6.487, 19.133], [0.718, 6.802, 18.538], [6.082, 7.343, 21.44], [6.393, 7.864, 16.179], [6.567, 4.64, 10.661], [7.139, 4.731, 19.441], [6.13, 2.498, 15.66], [6.865, 3.762, 17.069], [7.565, 3.121, 14.406], [0.696, 3.42, 16.698], [2.9, 2.49, 14.029], [4.411, 7.447, 16.472], [3.009, 1.712, 20.762], [3.748, 8.578, 20.235], [2.041, 3.85, 15.218], [0.723, 9.281, 12.991], [0.781, -0.14, 17.89], [1.888, 7.155, 12.859], [8.319, 2.35, 20.965], [2.282, 7.477, 17.531], [5.795, 9.178, 17.623], [5.469, 4.854, 18.132], [10.071, 7.751, 15.488], [9.444, 4.511, 15.844], [9.721, 6.735, 17.121], [9.896, 2.122, 15.467], [9.11, 0.253, 15.419], [9.985, 2.323, 19.846], [0.353, 9.586, 15.942], [3.963, 8.428, 18.195]]}, "run_times": ["melt and quench of 2 cells with the learned potential PET-MAD, 64 runs (180 atoms): 2,368 to 6,278 s each on 4 vCPUs (AMD EPYC, Intel Xeon).", "r²SCAN relaxation, 126 runs (180 atoms): 95 to 953 s each on 16 vCPUs (AMD EPYC, Intel Xeon).", "HSE06 single point, 4 runs (180 atoms): 495 to 912 s each on 16 vCPUs (AMD EPYC, Intel Xeon)."]}